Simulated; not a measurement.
{"formula": "Hf6CoSn2", "space_group": "P-62m", "property": "orbital make-up of the electronic states", "method": {"name": "r²SCAN, with Löwdin's projections of the states", "program": "our DFT code", "known_error": "In our tests on 61 crystals, our DFT code and VASP agreed within 0.05 eV on a centre and 1 point on a share nine times in ten, but another choice of orbitals often changes a share by 10 to 60% of itself, and typically moves a centre by 0.1 eV, or by 0.3 for an early metal's d and 0.7 for a metal's p."}, "notes": ["Our DFT code projects the states on free atoms' orbitals, made orthogonal by Löwdin's method, and our own script averages over energy, so counts and shares are approximate.", "A shell's centre is the mean energy of the middle 80% of its filled states, over all its element's atoms, and its marks are the means around their 10% and 90% points. Its count includes its share of the bonds, so a formally empty shell has one too.", "Energies are from the Fermi level, and states are counted down to −12 eV, or −17 for Hf 5d, Sn 5s and Sn 5p. A shell may have gaps between its marks, so its centre is a mean and needn't be a level. Weight in a distant band can pull a mark far out, and the centre too.", "Densities of states are of both spins, and are converged to about 5%, except beside narrow peaks and in dips. Those at the Fermi level are averaged over about 0.1 eV, so beside a steep edge they take in its tail.", "The rest of the states lies in shells that aren't named, such as most elements' outer s, or in no orbital, as between the atoms. Most metals' empty p shells aren't projected on, so their neighbours' counts and shares take in part of that weight.", "These states are calculated without spin–orbit coupling, which would split Hf 5d and Sn 5p."], "values": {"filled_shells": {"Hf 5d": {"electrons_per_atom": 3.1, "centre_eV": -1.78, "lower_mark_eV": -4.6, "upper_mark_eV": -0.3}, "Co 3d": {"electrons_per_atom": 7.9, "centre_eV": -2.12, "lower_mark_eV": -3.0, "upper_mark_eV": -0.8}, "Sn 5s": {"electrons_per_atom": 1.3, "centre_eV": -8.13, "lower_mark_eV": -9.5, "upper_mark_eV": -4.3}, "Sn 5p": {"electrons_per_atom": 3.0, "centre_eV": -3.07, "lower_mark_eV": -5.5, "upper_mark_eV": -1.2}}, "states_at_the_fermi_level_per_eV_per_atom": 0.64, "mean_states_per_eV_per_atom_in_ranges_from_the_fermi_level": {"−1.5 to 0 eV": 0.94, "−0.3 to 0 eV": 0.85, "0 to 0.3 eV": 0.6, "0 to 1.5 eV": 0.64}, "shares_at_the_fermi_level_percent": {"Hf 5d": 76, "Co 3d": 11, "Sn 5p": 5, "the rest": 8}, "states_at_the_fermi_level_per_eV_per_atom_of_its_element": {"Hf 5d": 0.73, "Co 3d": 0.63, "Sn 5s": 0.01, "Sn 5p": 0.15}}, "structure": {"cell": {"a": 7.91, "c": 3.412}, "sites": [["Hf", "3f", 0.3916, 0, 0], ["Hf", "3g", 0.7598, 0, 0.5], ["Co", "1a", 0, 0, 0], ["Sn", "2d", "1/3", "2/3", 0.5]], "relaxed_in": "r²SCAN", "starting_structure": "a calculated one from the Open Quantum Materials Database"}, "ground_state": {"method": "r²SCAN", "program": "our DFT code", "energy_above_hull_meV_per_atom": 0, "magnetic_order": "none"}, "notes_on_the_results": {"notes": ["Within 1.5 eV of the Fermi level the density of states, per eV and atom and averaged over about 0.1 eV, is highest (1.20) at the upper end of that range. Within 1.5 eV of the Fermi level it is lowest (0.56) at +0.45 eV."]}, "run_times": {"this_property": ["Our DFT code, r²SCAN single point with density of states (9 atoms, 250 k-points, 1,900-point k-mesh for the density of states): 33 s on 16 vCPUs (AMD EPYC)."]}}